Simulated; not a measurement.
{"formula": "BaRhRuO6", "space_group": "P312", "property": "relaxed structure and formation energy", "method": {"name": "r²SCAN", "program": "dft", "known_error": "On oxides and halides in our tests, it missed measured formation enthalpies by 0.07 eV per atom and volumes by 1% on average. Its competing phases and elements may have used any of our builds. Put on one zero, their energies agreed within 0.13 meV per atom in nine of ten, but about one magnetic run in fifty ended in another state."}, "notes": ["A learned potential took the relaxation's first steps, and DFT finished it. No distortion of lower symmetry was looked for, except any that an order of spins or orbitals brings, so the crystal may be unstable against one.", "The hull is built from a list of measured and predicted phases of these elements, in the same method. Most of those were relaxed by a learned potential and then loosely by DFT, which in a few left the potential's cell as it was.", "In our tests the cohesive energies of 22 transition metals missed by 0.4 eV per atom on average, and a compound carries its elements' errors in proportion.", "The formation energy is relative to bcc Ba, fcc Rh, hcp Ru and O₂ molecules.", "Our list of phases has no other structure of this formula, so none was compared.", "Its gap is called direct or indirect in the zone of the magnetic cell, which is twice as large as the crystal's primitive cell and folds its bands.", "r²SCAN can choose the wrong magnetic order, or give one to a crystal that really has none."], "caution": "Some of these results are doubtful; see the notes after them.", "values": {"formation_energy_eV_per_atom": -1.507, "energy_above_hull_meV_per_atom": 21, "cohesive_energy_eV_per_atom": 4.93, "band_gap_eV": 0.09, "gap_is_direct": false, "least_direct_gap_eV": 0.28, "density_g_per_cm3": 5.44, "volume_Å3_per_atom": 14.82, "magnetic_order": "antiferromagnetic", "kind_of_order_is_decided_in_this_method": true, "net_moment_μB_per_formula_unit": 0.0, "dimensions_of_bonding": 3, "is_polar": false, "nearest_neighbours_Å": {"Ru–O": 1.92, "Rh–O": 1.96, "Ba–O": 2.68}, "neighbours": {"Ba": "6 O at 2.68 Å [BaO₆ octahedron, angles 83 to 98°]", "Rh": "6 O at 1.96 Å [RhO₆ octahedron, angles 76 to 100°]", "Ru": "6 O at 1.92 Å [RuO₆ octahedron, angles 78 to 100°]", "O": "1 Ru at 1.92 Å, 1 Rh at 1.96 Å (Ru–O–Rh 103°) and 1 Ba at 2.68 Å"}, "shortest_distances_of_other_pairs_Å": {"Rh–Ru": 3.03}, "lowest_mixture_of_other_formulas": [{"formula": "Ba3Ru2O9", "space_group": "R-3c", "share_of_atoms": 0.389, "formation_energy_eV_per_atom": -2.036, "structure_is_from": "Alexandria"}, {"formula": "RhO2", "space_group": "P4_2/mnm", "share_of_atoms": 0.333, "formation_energy_eV_per_atom": -0.956, "structure_is_from": "the Materials Project"}, {"formula": "BaRu2O6", "space_group": "P-31m", "share_of_atoms": 0.25, "formation_energy_eV_per_atom": -1.666, "structure_is_by_analogy": true}, {"formula": "O2", "space_group": "C2/m", "share_of_atoms": 0.028, "formation_energy_eV_per_atom": -0.028, "structure_is_from": "the Materials Project"}], "energy_above_that_mixture_meV_per_atom": 21}, "structure": {"cell": {"a": 5.246, "c": 5.595}, "sites": [["Ba", "1a", 0, 0, 0], ["Rh", "1d", "1/3", "2/3", 0.5], ["Ru", "1f", "2/3", "1/3", 0.5], ["O", "6l", 0.3936, 0.0052, 0.3091]], "relaxed_in": "r²SCAN", "before_relaxation": {"source": "a calculated one from the Alexandria database", "space_group": "P312", "cell": {"a": 5.343, "c": 5.617}, "sites": [["Ba", "1a", 0, 0, 0], ["Rh", "1d", "1/3", "2/3", 0.5], ["Ru", "1f", "2/3", "1/3", 0.5], ["O", "6l", 0.3953, 0.0069, 0.309]]}}, "notes_on_the_results": {"notes": ["Through its 6 O, Ba shares corners with 6 Rh and 6 Ru. Through its 6 O, Rh shares edges with 3 Ru, and corners with 6 Ba. Through its 6 O, Ru shares edges with 3 Rh, and corners with 6 Ba.", "Without a U, the gap in r²SCAN of a compound with moments on an open d shell can be several times too narrow.", "The calculation leaves out spin–orbit coupling, which is strong on Rh and Ru, and can change or remove the moments, and with them the order and any gap."]}, "run_times": {"relaxation_and_ground_state": ["The learned potential PET-MAD, first guess at the structure, which DFT may not use (9 atoms): 14 s on 4 vCPUs (AMD EPYC).", "r²SCAN single point (9 atoms, 81 k-points, spin-polarised): 18 s on 4 vCPUs (AMD EPYC).", "r²SCAN single point (18 atoms, 147 k-points, spin-polarised, light settings): 16 s on 16 vCPUs (AMD EPYC).", "r²SCAN relaxation, 2 runs (spin-polarised, 5 steps): 17 s (9 atoms, 7×7×7 k-mesh) and 26 s (18 atoms, 147 k-points) on 16 vCPUs (AMD EPYC).", "r²SCAN single point, 5 runs (9 atoms, light settings): from 11 s (294 k-points) to 25 s (288 k-points, spin-polarised) on 4 vCPUs (AMD EPYC), summing to 98 s.", "r²SCAN single point, 9 runs (spin-polarised): from 9 s (18 atoms, 147 k-points, light settings) to 60 s (18 atoms, 360 k-points) on 16 vCPUs (AMD EPYC), summing to 3.4 min.", "r²SCAN single point with band energies, 3 runs (18 atoms, 500 k-points, spin-polarised): from 36 s (bands at 24 k-points) to 49 s (bands at 69 k-points) on 16 vCPUs (AMD EPYC), summing to 2.1 min.", "Together these used 1.9 vCPU-hours."]}}